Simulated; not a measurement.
{"formula": "Ca2TiO4", "space_group": "Pnma", "property": "vacancy", "of": {"defect": "O vacancy", "site": ["O", "8d", 0.1633, 0.5397, 0.2802], "charge": 0}, "method": {"name": "r²SCAN supercell, relaxed in a fixed cell", "program": "dft", "known_error": "In 25 pure metals the vacancy's energy was 0.3 eV from the measured one on average and up to 1.1 eV off, and O's in twelve oxides 0.8 eV and up to 1.9; no alloy or metallic compound was checked, and of magnetic compounds only two oxides, whose O vacancies were 0.3 and 0.9 eV too high."}, "notes": ["It is in a supercell of 112 atoms that repeats every 12.7 Å.", "In the compound the chemical potential of O is at most its element's, and wherever it is lower, the vacancy costs less by as much.", "Only the neutral defect was calculated, though in a crystal with a gap a charged one may cost less.", "An element's sites are numbered in the order in which the structure lists them.", "The remaining notes are on the crystal's structure and ground state.", "In a wide-gap oxide of Ti, V, Nb, Ta, Mo or W, the gap in r²SCAN is typically 0 to 15% below the measured edge of absorption, by our tests."], "structure": {"cell": {"a": 11.356, "b": 6.754, "c": 5.39}, "sites": [["Ca", "4a", 0, 0, 0], ["Ca", "4c", 0.2223, 0.25, 0.4929], ["Ti", "4c", 0.4038, 0.25, 0.9351], ["O", "4c", 0.0479, 0.25, 0.7152], ["O", "4c", 0.4071, 0.25, 0.2755], ["O", "8d", 0.1633, 0.5397, 0.2802]], "relaxed_in": "r²SCAN", "starting_structure": "a guess, made by putting other elements into another crystal's structure, and relaxing or resizing it with learned potentials"}, "values": {"formation_energy_with_its_atom_put_in_its_element_eV": 6.53, "the_same_with_no_atom_moved_eV": 6.73, "element_as": "O₂ molecules", "change_of_net_moment_muB": 0.0}, "ground_state": {"method": "r²SCAN", "program": "dft", "energy_above_hull_meV_per_atom": 0, "magnetic_order": "none"}, "notes_on_the_results": {"notes": ["Of the sites that DFT relaxed, the cheapest is O3.", "Relaxing moves the nearest atom, Ti, by 0.16 Å outwards.", "The crystal's gap in r²SCAN is 4.76 eV, and the vacancy leaves 2.0 electrons in it, about 3.2 eV above the valence band.", "A learned potential (PET-OMat) gave DFT its first guesses, and found no other low minimum by pushing the atoms around this vacancy. Also relaxed: O1, 0.03 eV higher (its largest move is Ti's 0.17 Å and its highest filled level lies about 3.1 eV above the valence band); O2, 0.40 eV higher (its largest move is Ti's 0.06 Å and its highest filled level lies about 3.3 eV above the valence band)."]}, "run_times": {"this_property": ["The learned potential PET-OMat, relaxations of a supercell with a vacancy (111 atoms, 3 defect positions): 98 s on 16 vCPUs (AMD EPYC).", "r²SCAN relaxation in a fixed cell, 4 runs (4 k-points): from 40 s (111 atoms, 5 steps) to 49 s (111 atoms, 6 steps) on 16 vCPUs (AMD EPYC), summing to 2.9 min.", "r²SCAN single point, 11 runs (111 atoms): from 26 s (4 k-points) to 1.7 min (16 k-points) on 16 vCPUs (AMD EPYC), summing to 12 min.", "r²SCAN single point, 2 runs (28 atoms): 14 s (16 k-points) and 24 s (64 k-points) on 4 vCPUs (AMD EPYC).", "Together these used 4.6 vCPU-hours.", "Its runs, timed or not, include those on the perfect crystal, but not any shared ones behind its element's energy."]}}